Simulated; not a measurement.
{"formula": "Sr2PdCu3As4", "space_group": "P-4m2", "property": "electric field gradients and quadrupole couplings", "method": {"name": "r²SCAN", "program": "dft", "known_error": "In our tests on 74 crystals, 83 quadrupole couplings of various elements lay typically 10% from the measured ones, and within 25% four times in five, though small ones can be far off."}, "notes": ["The gradients are for atoms at rest. Vzz is the tensor's principal value of largest size. A coupling is the size of eQVzz/h, for the isotope's tabulated quadrupole moment Q (Stone, IAEA, INDC(NDS)-0833, 2021). A site's number counts its element's sites in the structure's order."], "caution": "Some of these results are doubtful; see the notes after them.", "values": {"sites": {"Sr": {"Vzz_1e21_V_per_m2": -0.66, "asymmetry": 0.05, "isotope": "87Sr", "quadrupole_coupling_size_MHz": 4.87, "highest_NQR_line_MHz": 0.811}, "Pd": {"Vzz_1e21_V_per_m2": null}, "Cu1": {"Vzz_1e21_V_per_m2": 1.1, "asymmetry": 0.0, "Vzz_axis": "along c", "isotope": "63Cu", "quadrupole_coupling_size_MHz": 5.85, "highest_NQR_line_MHz": 2.93}, "Cu2": {"Vzz_1e21_V_per_m2": -1.38, "asymmetry": 0.36, "Vzz_axis": "along c (towards a neighbouring As)", "isotope": "63Cu", "quadrupole_coupling_size_MHz": 7.35, "highest_NQR_line_MHz": 3.75}, "As1": {"Vzz_1e21_V_per_m2": -18.9, "asymmetry": 0.0, "isotope": "75As", "quadrupole_coupling_size_MHz": 143, "highest_NQR_line_MHz": 71.3}, "As2": {"Vzz_1e21_V_per_m2": -17.7, "asymmetry": 0.0, "isotope": "75As", "quadrupole_coupling_size_MHz": 133, "highest_NQR_line_MHz": 66.4}, "As3": {"Vzz_1e21_V_per_m2": -1.79, "asymmetry": 0.54, "isotope": "75As", "quadrupole_coupling_size_MHz": 13.5, "highest_NQR_line_MHz": 7.07}}}, "structure": {"cell": {"a": 4.361, "c": 9.958}, "sites": [["Sr", "2g", 0, 0.5, 0.25], ["Pd", "1a", 0, 0, 0], ["Cu", "1b", 0.5, 0.5, 0], ["Cu", "2g", 0, 0.5, 0.621], ["As", "1c", 0.5, 0.5, 0.5], ["As", "1d", 0, 0, 0.5], ["As", "2g", 0, 0.5, 0.8666]], "relaxed_in": "r²SCAN", "starting_structure": "a calculated one from the Alexandria database"}, "ground_state": {"method": "r²SCAN", "program": "dft", "energy_above_hull_meV_per_atom": 26, "magnetic_order": "none"}, "notes_on_the_results": {"notes": ["In 10²¹ V/m², Vzz comes out as +2.64 (asymmetry 0.00) at Pd. That isn't given as a value, since it's what is left of large parts that cancel, on which our codes have disagreed.", "At Cu2, a coarser mesh of k-points changes the gradient by 5%.", "By Löwdin's projections, Cu1's d orbitals hold 9.74 electrons, and dxy + dx²−y² − (dxz + dyz)/2 − dz² is +0.02, with z along the axis of Vzz; Cu2's d orbitals hold 9.69 electrons, and dxy + dx²−y² − (dxz + dyz)/2 − dz² is −0.01, with z along the axis of Vzz. These counts move charge from anions to cations, so they compare only between sites with like neighbours, and to about 0.03 electron. A positive imbalance makes Vzz more positive, but uneven p orbitals, which aren't counted, often outweigh it.", "At Sr, As1, As2 and As3, a coarser mesh of k-points may change the gradient by up to a quarter, or by 0.04 × 10²¹ V/m² where it is small."]}, "run_times": {"this_property": ["r²SCAN single point with electric field gradients (10 atoms, 2,028 k-points): 21 s on 16 vCPUs (AMD EPYC).", "r²SCAN single point with electric field gradients (10 atoms, 968 k-points): 60 s on 4 vCPUs (AMD EPYC).", "r²SCAN single point (10 atoms, 486 k-points): 63 s on 4 vCPUs (AMD EPYC).", "Together these used 14 vCPU-minutes."]}}